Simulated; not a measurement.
{"formula": "CaCuCo2F8", "space_group": "Cmmm", "property": "Bader charges", "method": {"name": "r²SCAN+U (U = 2.3 eV on Co), with Bader's analysis of the density", "program": "our DFT code", "known_error": "In our tests on over 100 crystals, our DFT code's and VASP's mean charges of an element differed by 0.01 e in the median, and by about 0.3 e at most, in perchlorates, where our DFT code's match a calculation with all the electrons."}, "notes": ["A Bader charge is not an oxidation state: in a salt it's usually smaller, and in an alloy it also counts how the atoms share the space.", "Our own script averages the atoms' charges, and gives any maximum of the density on a bond between two like atoms of a non-metal or metalloid to those atoms.", "The remaining notes are on the crystal's structure and ground state.", "r²SCAN+U can choose the wrong magnetic order, or give one to a crystal that really has none."], "caution": "The crystal's structure or ground state is in some doubt; see the notes after the results.", "values": {"mean_charges_e": {"Ca": 1.69, "Cu": 1.43, "Co": 1.56, "F": -0.78}, "mean_basin_volumes_Å3": {"Ca": 11.6, "Cu": 8.9, "Co": 9.5, "F": 14.1}}, "structure": {"cell": {"a": 6.746, "b": 7.016, "c": 6.429}, "sites": [["Ca", "2a", 0, 0, 0], ["Cu", "2d", 0, 0, 0.5], ["Co", "4l", 0, 0.5, 0.2607], ["F", "4i", 0, 0.3211, 0], ["F", "4j", 0, 0.3132, 0.5], ["F", "8o", 0.1975, 0, 0.2778]], "relaxed_in": "r²SCAN+U (U = 2.3 eV on Co)", "starting_structure": "a calculated one from the Alexandria database"}, "ground_state": {"method": "r²SCAN+U", "program": "our DFT code", "energy_above_hull_meV_per_atom": 60, "magnetic_order": "antiferromagnetic"}, "notes_on_the_results": {"notes": ["The remaining notes are on the crystal's structure and ground state.", "The crystal has moments on Cu, which has no U, and in our tests on such compounds the gap in r²SCAN+U was typically a third of HSE06's."]}, "run_times": {"this_property": ["Our DFT code, r²SCAN+U single point with Bader charges (24 atoms, 128 k-points, spin-polarised): 26 s on 16 vCPUs (AMD EPYC)."]}}